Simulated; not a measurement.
{"material": "amorphous SiO₂/largely crystalline HfO₂ with an oxide layer of 50% B and 50% Lu", "family": "dipole layers between amorphous silica and largely crystalline hafnia", "design": {"dopant": "B", "codopant": "Lu", "share": 50}, "added_cations_1e14_per_cm2": {"B": 3.63, "Lu": 3.63}, "method": "Learned potentials made this structure. NEP89 quenched the two films, and PET-MAD relaxed them, and then, with every mass set to 25 u, melted the middle of the stack at 5000 K, held it at 3200 K for 4.5 ps, cooled it to 1400 K in 9 ps and then to 100 K, and relaxed it. r²SCAN at 500 eV (PAW, Γ point, dipole correction) then relaxed it for up to 12 steps, towards 0.12 eV/Å. Atoms tagged 0 stayed where the potentials put them, and those tagged 2 moved as one body. The undoped stacks' and crystalline oxides' values were calculated beforehand in the DFT code, with the same PAW files. A threshold shift is the vacuum step of a blank, which is the same stack with a layer of HfO₂, less this stack's.", "check_against_measurements": "This method missed its check: for six elements, differences between mean shifts were 0.32 V off, where 0.25 was allowed and predicting no change gives 0.44. That supports a large change's direction, and not its size. The other quantities are unchecked. No measured shift was compared for B. No measured shift was compared for Lu.", "limits": "There is no silicon channel, gate metal or fixed charge, and the layer was put at the interface by hand. The potentials have no explicit long-range electrostatics. PET-MAD's energies favour large dipoles more than r²SCAN's do, so it probably exaggerates differences between layers. The slab's free faces can set its gap. The melt's height is fixed by an assumed volume for each oxide, which the added thickness mostly repeats.", "note": "This is one small glass. Its step scatters from glass to glass by 0.6 to 1.2 V, depending on the layer, so only the mean of many is a prediction. A state's shares are as the DFT code divides it among the atoms, and another division would give other shares.", "zero_of_the_shifts": "The blank only adds HfO₂ to HfO₂, which should shift nothing, yet its vacuum step lies 0.26 ± 0.05 V from that of the stack with no layer, for an unknown cause. So the zero of these shifts is unsure by about that much, and those from the blank were mostly more negative than the measured ones. This layer's mean shift is negative from the blank and positive from the stack with no layer, so the calculation doesn't show which way it moves a threshold.", "threshold_shift_of_all_cells_V": {"mean": -0.141, "standard_error": 0.079, "cells": 125, "mean_from_the_stack_with_no_layer": 0.133}, "r2SCAN": {"vacuum_step_hafnia_less_silica_eV": -1.059, "slab_gap_eV": 4.268, "highest_filled_state_shares": {"O": 0.96, "Si": 0.0, "Hf": 0.04, "Lu": 0.0, "B": 0.0}, "lowest_empty_state_shares": {"O": 0.43, "Si": 0.0, "Hf": 0.56, "Lu": 0.01, "B": 0.0}, "threshold_shift_V": -0.31, "largest_force_left_eV_per_angstrom": 0.089, "dopants": {"B": {"effective_coordination_number": 3.21, "oxygen_bond_angstrom": 1.403, "share_of_its_oxygens_on_Si": 0.15, "share_of_its_oxygens_on_Hf": 0.69}, "Lu": {"effective_coordination_number": 4.74, "oxygen_bond_angstrom": 2.182, "share_of_its_oxygens_on_Si": 0.26, "share_of_its_oxygens_on_Hf": 0.68}}, "Si_O_Si_bridges": 44, "oxygens_on_one_Si": 8, "O_O_bonds": 0}, "structure_from_the_learned_potentials": {"cell_angstrom": [10.5, 10.5, 29.0], "elements": "O O Si O O O O Si Si O O Si O O O Si O O Si Si Si O O Si O O O Si O O Si Si O O O O O Si Si O O O Si Si O O Si O O Si O O O O O O O O O Si O Si Si O O O O Si Si O O Si Hf O O O Hf Hf O O O Hf O Hf O Hf Hf O O Hf Hf O O O O Hf O O O O Hf Hf O Hf Hf O O O O O O O O O Hf Hf Hf Hf O O O O O Hf O O Hf O O O O Hf O O O Hf Hf O O O Hf O O O O O O Lu B O B O O Lu B O O O Lu O O B O Lu", "tags": "10001011101011000110110111110011001110110101000100010101111001010000100011221212111121222222212221121212211211221112122212211111111212221122122111111111111111111111", "positions_angstrom": [[10.107, 3.517, 10.699], [0.514, 7.755, 8.092], [7.578, 5.099, 6.13], [5.448, 2.96, 7.484], [0.898, 2.412, 12.703], [6.96, 9.418, 5.913], [8.358, 8.865, 14.033], [9.239, 4.926, 10.844], [2.708, 0.505, 9.637], [1.35, 4.02, 5.546], [3.947, 5.751, 11.197], [0.034, 3.964, 6.53], [1.454, 1.457, 10.214], [4.101, 1.933, 15.385], [3.249, 5.728, 5.776], [6.077, 6.374, 8.384], [7.47, 6.648, 5.556], [9.827, 6.032, 9.798], [1.008, 2.78, 11.079], [3.808, 7.034, 6.54], [6.619, 3.374, 10.277], [7.672, 4.57, 10.674], [5.039, 7.69, 5.711], [0.414, 3.186, 14.142], [1.532, 6.277, 11.968], [7.676, 0.29, 10.653], [7.549, 2.534, 9.24], [5.277, 6.651, 11.371], [6.71, 7.757, 7.817], [0.316, 5.029, 7.722], [7.87, 0.955, 9.199], [4.284, 9.627, 12.098], [4.504, 6.445, 7.914], [2.979, 3.756, 7.617], [9.512, 5.597, 12.323], [3.332, 10.372, 10.989], [0.852, 4.726, 13.948], [4.164, 3.02, 8.441], [0.398, 6.01, 13.071], [10.393, 10.435, 13.27], [4.05, 3.232, 5.293], [1.997, 6.082, 9.438], [5.555, 2.891, 5.878], [8.936, 10.384, 13.894], [9.461, 0.794, 8.724], [3.743, 1.508, 8.85], [9.966, 0.881, 7.195], [6.428, 2.439, 11.605], [0.534, 10.145, 6.882], [2.902, 4.169, 6.026], [2.411, 9.718, 8.621], [6.1, 6.512, 9.974], [6.595, 4.036, 5.366], [4.266, 5.17, 15.576], [0.008, 2.388, 6.918], [3.288, 3.867, 17.685], [6.109, 6.061, 12.58], [2.186, 3.879, 10.894], [4.745, 8.184, 11.573], [0.559, 6.25, 8.733], [9.084, 4.483, 5.964], [6.869, 0.913, 11.922], [1.488, 8.949, 7.536], [5.081, 3.675, 9.723], [8.576, 0.774, 6.384], [6.12, 1.372, 5.703], [6.996, 5.216, 7.666], [7.029, 0.372, 6.639], [2.434, 5.492, 10.878], [2.605, 8.134, 6.65], [6.599, 0.377, 8.263], [6.583, 7.89, 6.193], [8.277, 2.413, 16.072], [0.36, 3.538, 19.136], [6.524, 5.527, 23.699], [1.604, 0.279, 21.893], [3.448, 0.414, 19.347], [2.716, 9.026, 22.174], [7.638, 10.444, 17.861], [9.381, 3.777, 21.694], [9.335, 8.363, 16.208], [4.25, 3.717, 19.579], [2.4, 0.815, 17.797], [9.043, 3.541, 19.568], [4.081, 2.029, 23.663], [3.919, 8.669, 15.551], [0.129, 0.275, 23.28], [4.134, 0.279, 21.699], [9.33, 2.028, 23.654], [2.718, 2.028, 22.183], [7.965, 5.526, 22.171], [9.328, 5.531, 23.65], [6.525, 9.022, 23.699], [2.877, 2.266, 20.072], [1.272, 2.027, 23.707], [5.38, 0.273, 23.284], [4.132, 3.776, 21.699], [0.864, 5.012, 16.677], [1.542, 9.189, 15.214], [6.851, 3.774, 21.892], [2.639, 5.836, 16.842], [5.379, 7.274, 23.277], [8.36, 6.658, 14.961], [5.379, 3.775, 23.284], [7.967, 2.026, 22.176], [8.093, 5.309, 20.106], [0.101, 9.559, 18.764], [1.602, 3.777, 21.893], [5.89, 4.15, 18.134], [2.538, 9.002, 20.063], [9.379, 7.275, 21.688], [6.852, 0.275, 21.889], [3.337, 5.473, 19.987], [6.822, 4.285, 15.914], [4.907, 3.525, 16.365], [0.127, 3.776, 23.282], [6.655, 0.227, 19.515], [2.715, 5.528, 22.177], [1.271, 5.529, 23.701], [9.383, 0.28, 21.692], [1.241, 2.272, 15.191], [4.13, 7.274, 21.693], [6.524, 2.023, 23.703], [3.924, 7.514, 19.345], [2.383, 7.056, 15.198], [9.721, 1.74, 17.377], [0.583, 7.916, 19.628], [7.929, 1.914, 20.035], [8.352, 3.97, 17.611], [4.871, 10.301, 16.118], [6.3, 1.771, 16.063], [0.126, 7.276, 23.274], [7.696, 8.97, 20.07], [1.598, 7.277, 21.882], [4.082, 9.024, 23.649], [7.965, 9.025, 22.169], [9.447, 10.178, 17.294], [7.35, 6.105, 17.483], [6.849, 7.276, 21.882], [1.273, 9.023, 23.699], [7.527, 7.054, 19.348], [9.331, 9.027, 23.644], [4.08, 5.529, 23.654], [8.924, 0.516, 15.409], [5.396, 7.888, 14.757], [9.576, 7.022, 18.691], [0.362, 7.362, 14.012], [1.724, 0.461, 13.999], [5.098, 1.073, 15.806], [3.934, 7.545, 17.285], [8.686, 7.985, 15.02], [4.98, 9.487, 19.258], [3.442, 9.663, 13.498], [6.287, 6.09, 14.589], [1.374, 7.901, 14.794], [1.841, 6.964, 18.488], [7.87, 0.87, 13.174], [9.35, 3.196, 14.607], [1.316, 2.625, 17.494], [5.157, 1.636, 19.175], [5.583, 0.054, 12.304], [7.048, 4.71, 17.382], [5.658, 6.696, 19.428], [9.493, 6.094, 16.787]]}, "structure_after_r2SCAN": {"cell_angstrom": [10.5, 10.5, 29.0], "elements": "O O Si O O O O Si Si O O Si O O O Si O O Si Si Si O O Si O O O Si O O Si Si O O O O O Si Si O O O Si Si O O Si O O Si O O O O O O O O O Si O Si Si O O O O Si Si O O Si Hf O O O Hf Hf O O O Hf O Hf O Hf Hf O O Hf Hf O O O O Hf O O O O Hf Hf O Hf Hf O O O O O O O O O Hf Hf Hf Hf O O O O O Hf O O Hf O O O O Hf O O O Hf Hf O O O Hf O O O O O O Lu B O B O O Lu B O O O Lu O O B O Lu", "tags": "10001011101011000110110111110011001110110101000100010101111001010000100011221212111121222222212221121212211211221112122212211111111212221122122111111111111111111111", "positions_angstrom": [[10.116, 3.48, 10.64], [0.514, 7.755, 8.092], [7.578, 5.099, 6.13], [5.448, 2.96, 7.484], [0.882, 2.32, 12.643], [6.96, 9.418, 5.913], [8.386, 8.735, 13.913], [9.247, 4.884, 10.809], [2.729, 0.488, 9.636], [1.35, 4.02, 5.546], [3.937, 5.75, 11.15], [0.034, 3.964, 6.53], [1.463, 1.424, 10.179], [4.104, 1.64, 15.222], [3.249, 5.728, 5.776], [6.077, 6.374, 8.384], [7.47, 6.648, 5.556], [9.829, 6.021, 9.794], [1.009, 2.74, 11.043], [3.808, 7.034, 6.54], [6.622, 3.346, 10.284], [7.681, 4.541, 10.645], [5.039, 7.69, 5.711], [0.429, 3.072, 14.086], [1.528, 6.237, 11.952], [7.664, 0.256, 10.638], [7.544, 2.511, 9.239], [5.286, 6.608, 11.348], [6.71, 7.757, 7.817], [0.316, 5.029, 7.722], [7.871, 0.938, 9.197], [4.32, 9.58, 12.082], [4.504, 6.445, 7.914], [2.979, 3.756, 7.617], [9.516, 5.51, 12.3], [3.367, 10.345, 10.98], [0.877, 4.611, 13.881], [4.164, 3.02, 8.441], [0.399, 5.909, 13.042], [10.47, 10.28, 13.163], [4.05, 3.232, 5.293], [1.999, 6.069, 9.422], [5.555, 2.891, 5.878], [9.011, 10.235, 13.786], [9.461, 0.794, 8.724], [3.743, 1.508, 8.85], [9.966, 0.881, 7.195], [6.467, 2.409, 11.622], [0.534, 10.145, 6.882], [2.902, 4.169, 6.026], [2.411, 9.718, 8.621], [6.122, 6.483, 9.964], [6.595, 4.036, 5.366], [4.263, 4.925, 15.415], [0.008, 2.388, 6.918], [3.298, 3.612, 17.519], [6.093, 5.924, 12.518], [2.187, 3.847, 10.88], [4.818, 8.156, 11.547], [0.559, 6.25, 8.733], [9.084, 4.483, 5.964], [6.891, 0.87, 11.928], [1.488, 8.949, 7.536], [5.084, 3.648, 9.734], [8.576, 0.774, 6.384], [6.12, 1.372, 5.703], [6.996, 5.216, 7.666], [7.029, 0.372, 6.639], [2.428, 5.462, 10.857], [2.605, 8.134, 6.65], [6.599, 0.377, 8.263], [6.583, 7.89, 6.193], [8.286, 2.19, 15.964], [0.389, 3.34, 19.046], [6.557, 5.253, 23.541], [1.638, 0.005, 21.735], [3.451, 0.14, 19.188], [2.749, 8.752, 22.017], [7.651, 10.25, 17.716], [9.415, 3.503, 21.537], [9.289, 8.18, 16.113], [4.263, 3.447, 19.423], [2.387, 0.551, 17.646], [9.062, 3.278, 19.412], [4.115, 1.755, 23.505], [3.948, 8.448, 15.488], [0.162, 0.002, 23.122], [4.168, 0.006, 21.541], [9.363, 1.754, 23.496], [2.752, 1.755, 22.026], [7.999, 5.252, 22.013], [9.362, 5.258, 23.492], [6.558, 8.748, 23.542], [2.888, 1.995, 19.908], [1.306, 1.753, 23.549], [5.413, -0.001, 23.126], [4.165, 3.502, 21.542], [0.863, 4.795, 16.568], [1.536, 9.038, 15.21], [6.884, 3.5, 21.734], [2.638, 5.583, 16.722], [5.412, 7.0, 23.12], [8.332, 6.512, 14.816], [5.413, 3.501, 23.127], [8.001, 1.752, 22.019], [8.113, 5.046, 19.949], [0.109, 9.271, 18.655], [1.635, 3.503, 21.736], [5.887, 3.883, 17.968], [2.551, 8.745, 19.911], [9.412, 7.002, 21.53], [6.885, 0.001, 21.732], [3.353, 5.191, 19.842], [6.825, 4.028, 15.772], [4.895, 3.267, 16.187], [0.16, 3.503, 23.125], [6.667, -0.025, 19.378], [2.749, 5.254, 22.019], [1.304, 5.255, 23.543], [9.416, 0.006, 21.534], [1.27, 2.165, 15.132], [4.163, 7.0, 21.535], [6.558, 1.749, 23.546], [3.967, 7.259, 19.211], [2.378, 6.894, 15.129], [9.732, 1.54, 17.314], [0.593, 7.623, 19.497], [7.942, 1.647, 19.888], [8.344, 3.728, 17.478], [4.891, 10.064, 16.1], [6.313, 1.524, 15.896], [0.16, 7.002, 23.117], [7.708, 8.705, 19.907], [1.632, 7.003, 21.725], [4.115, 8.75, 23.492], [7.999, 8.751, 22.011], [9.475, 9.963, 17.205], [7.335, 5.854, 17.322], [6.883, 7.002, 21.724], [1.307, 8.749, 23.542], [7.537, 6.79, 19.194], [9.364, 8.753, 23.487], [4.113, 5.255, 23.497], [9.057, 0.334, 15.312], [5.406, 7.702, 14.646], [9.597, 6.743, 18.53], [0.331, 7.231, 14.016], [1.774, 0.316, 14.013], [5.116, 0.808, 15.686], [3.989, 7.265, 17.164], [8.672, 7.836, 14.9], [4.995, 9.207, 19.125], [3.464, 9.516, 13.466], [6.27, 5.88, 14.526], [1.368, 7.759, 14.769], [1.88, 6.7, 18.362], [7.94, 0.779, 13.141], [9.372, 3.065, 14.554], [1.324, 2.406, 17.423], [5.163, 1.368, 19.012], [5.591, 0.038, 12.332], [7.042, 4.45, 17.234], [5.676, 6.392, 19.295], [9.467, 5.862, 16.616]]}, "run_times": ["melt and quench of 2 cells with the learned potential PET-MAD, 64 runs (164 atoms): 3,859 to 5,714 s each on 4 vCPUs (AMD EPYC, Intel Xeon).", "r²SCAN relaxation, 127 runs (164 atoms): 118 to 786 s each on 16 vCPUs (AMD EPYC, Intel Xeon).", "HSE06 single point, 4 runs (164 atoms): 453 to 815 s each on 16 vCPUs (AMD EPYC, Intel Xeon)."]}